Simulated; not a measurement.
{"formula": "Ag2BeSnS4", "space_group": "I-4", "property": "surface energy and band edges", "of": {"face": "(1 0 3)", "terminations": ["S, with Be at 0.33 Å beneath it as cut", "Sn, with S at 0.60 Å beneath it as cut"]}, "method": {"name": "r²SCAN on a slab, with HSE06 for the band edges that are marked so", "program": "dft", "known_error": "We haven't tested such a face's values against measurement."}, "notes": ["The cut breaks 5.2 Ag–S (2.55 to 2.57 Å), 3.5 Sn–S (2.42 Å) and 1.7 Be–S (2.12 Å) bonds per nm², for the two new faces together.", "The slab's two sides differ, so its energy and stress are their means, and any pair of numbers is in the order of the terminations.", "The slab is bare and stoichiometric. A learned potential (PET-OMat) chose its cut and starting positions, from which r²SCAN relaxed it, with its middle held. A reconstruction may have been missed.", "The values leave out spin–orbit coupling.", "The remaining notes are on the crystal's structure and ground state.", "r²SCAN puts Cu's and Ag's filled d levels too high, so such a compound's gap is typically 0.6 to 1.1 eV too narrow, and can close."], "caution": "Some of these results are doubtful; see the notes after them.", "structure": {"cell": {"a": 5.734, "c": 10.32}, "sites": [["Ag", "2a", 0, 0, 0], ["Ag", "2c", 0, 0.5, 0.25], ["Be", "2b", 0, 0, 0.5], ["Sn", "2d", 0, 0.5, 0.75], ["S", "8g", 0.2079, 0.2273, 0.6133]], "relaxed_in": "r²SCAN", "starting_structure": "a calculated one from the Alexandria database", "slab": {"atoms": 48, "thickness_A": 17.7, "surface_cell": {"a": 5.73, "b": 10.43, "gamma": 106.0}}}, "values": {"mean_surface_energy_J_per_m2": 0.57, "ionisation_energy_eV": null, "electron_affinity_eV": null, "mean_tensile_surface_stress_averaged_over_directions_N_per_m": 0.2, "outer_atoms_move_out_from_slab_middle_A": [{"S": -0.4}, {"Sn": -0.66}]}, "ground_state": {"method": "r²SCAN", "program": "dft", "energy_above_hull_meV_per_atom": 2, "magnetic_order": "none"}, "notes_on_the_results": {"notes": ["Once relaxed, the slab seems to have an electric field inside, which tilts its levels from one face to the other. So its levels are unreliable, and aren't given as values.", "Relaxing forms new S–S bonds of 2.13 Å.", "It moves Ag atoms by up to 1.3 Å, so the values are of a face that has rearranged, and may no longer end as it was cut.", "Another cut of this face gives 0.56 J/m², as the mean of its two sides."]}, "run_times": {"this_property": ["The learned potential PET-OMat, first guess at the structure, which DFT may not use (8 atoms): 12 s on 4 vCPUs (AMD EPYC).", "The learned potential PET-OMat, screening and relaxations of candidate slabs, 6 runs (at most 128 atoms): from 66 s (1 face) to 9.2 min (14 faces) on 16 vCPUs, summing to 17 min.", "r²SCAN single point, 35 runs: from 15 s (32 atoms, 6 k-points, cell with vacuum) to 16 min (96 atoms, 35 k-points, cell with vacuum) on 16 vCPUs, summing to 80 min.", "r²SCAN single point, 12 runs: from 11 s (8 atoms, 96 k-points) to 52 s (32 atoms, 8 k-points, cell with vacuum) on 4 vCPUs (Intel Xeon), summing to 5.1 min.", "r²SCAN relaxation in a fixed cell, 6 runs (cell with vacuum): from 22 s (48 atoms, 6 k-points, 6 steps) to 75 s (48 atoms, 12 k-points, 7 steps) on 16 vCPUs, summing to 4.6 min.", "r²SCAN single point with band energies, 3 runs (48 atoms, cell with vacuum): from 89 s to 2.1 min (both of those: 15 k-points, bands at 22 k-points) on 16 vCPUs (Intel Xeon), summing to 5.2 min.", "r²SCAN single point with band energies, 2 runs (8 atoms, bands at 1 k-point): 9 s (5×5×5 k-mesh) and 10 s (4×4×4 k-mesh) on 4 vCPUs (Intel Xeon).", "HSE06 single point with band energies (8 atoms, 5×5×5 k-mesh, bands at 3 k-points): 51 s on 16 vCPUs (Intel Xeon).", "HSE06 single point, 3 runs (32 atoms, 6 k-points, cell with vacuum): 2.5 to 3.1 min each on 16 vCPUs (Intel Xeon), summing to 8.2 min.", "Together these used 31 vCPU-hours.", "These runs were for 11 cuts of its faces together."]}}